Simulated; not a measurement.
{"formula": "YMgGa6", "space_group": "P4/mmm", "property": "relaxed structure and formation energy", "method": {"name": "r²SCAN", "program": "dft", "known_error": "On alloys and other crystals with few anions or none in our tests, it missed measured formation enthalpies by 0.05 eV per atom and volumes by 1.5% on average. Its competing phases and elements may have used any of our builds. Put on one zero, their energies agreed within 0.13 meV per atom in nine of ten, but about one magnetic run in fifty ended in another state."}, "notes": ["A learned potential took the relaxation's first steps, and DFT finished it. No distortion of lower symmetry was looked for, except any that an order of spins or orbitals brings, so the crystal may be unstable against one.", "The hull is built from a list of measured and predicted phases of these elements, in the same method. Most of those were relaxed by a learned potential and then loosely by DFT, which in a few left the potential's cell as it was.", "In our tests the cohesive energies of 22 transition metals missed by 0.4 eV per atom on average, and a compound carries its elements' errors in proportion.", "The states at the Fermi level are averaged over about 0.1 eV.", "A label such as Ga1 counts that element's sites, in the structure's order.", "The formation energy is relative to hcp Y (ferromagnetic in r²SCAN, unlike the real metal; the moments lower that metal by about 40 meV per Y atom), hcp Mg and α-Ga.", "Our list of phases has no other structure of this formula, so none was compared."], "values": {"formation_energy_eV_per_atom": -0.265, "energy_above_hull_meV_per_atom": 91, "cohesive_energy_eV_per_atom": 3.12, "band_gap_eV": 0.0, "states_at_fermi_level_per_eV_per_atom": 0.43, "unenhanced_sommerfeld_coefficient_mJ_per_K2_per_mol_of_atoms": 1.02, "density_g_per_cm3": 6.0, "volume_Å3_per_atom": 18.38, "magnetic_order": "none", "dimensions_of_bonding": 3, "is_polar": false, "nearest_neighbours_Å": {"Ga–Ga": 2.89, "Mg–Ga": 2.89, "Y–Ga": 2.97}, "neighbours": {"Y": "12 Ga (4 at 2.97 and 8 at 3.04 Å) [cuboctahedron]", "Mg": "12 Ga (8 at 2.89 and 4 at 2.97 Å) [cuboctahedron]", "Ga1": "4 Y at 2.97 Å and 8 Ga at 3.04 Å [cuboctahedron]", "Ga2": "8 Ga at 2.89 Å and 4 Mg at 2.97 Å [cuboctahedron]", "Ga3": "2 Mg at 2.89 Å, 8 Ga (2 at 2.89, 4 at 2.97 and 2 at 3.04 Å) and 2 Y at 3.04 Å [cuboctahedron]"}, "lowest_mixture_of_other_formulas": [{"formula": "Mg2Ga5", "space_group": "I4/mmm", "share_of_atoms": 0.438, "formation_energy_eV_per_atom": -0.137, "structure_is_from": "the Materials Project"}, {"formula": "Y3Ga8", "space_group": "C2/m", "share_of_atoms": 0.344, "formation_energy_eV_per_atom": -0.64, "structure_is_by_analogy": true}, {"formula": "YGa6", "space_group": "P4/nbm", "share_of_atoms": 0.219, "formation_energy_eV_per_atom": -0.345, "structure_is_from": "the Materials Project"}], "energy_above_that_mixture_meV_per_atom": 91}, "structure": {"cell": {"a": 4.195, "c": 8.356}, "sites": [["Y", "1a", 0, 0, 0], ["Mg", "1b", 0, 0, 0.5], ["Ga", "1c", 0.5, 0.5, 0], ["Ga", "1d", 0.5, 0.5, 0.5], ["Ga", "4i", 0, 0.5, 0.2628]], "relaxed_in": "r²SCAN", "before_relaxation": {"source": "a calculated one from the Alexandria database", "space_group": "P4/mmm", "cell": {"a": 4.247, "c": 8.45}, "sites": [["Y", "1a", 0, 0, 0], ["Mg", "1b", 0, 0, 0.5], ["Ga", "1c", 0.5, 0.5, 0], ["Ga", "1d", 0.5, 0.5, 0.5], ["Ga", "4i", 0, 0.5, 0.2607]]}}, "notes_on_the_results": {"notes": ["The relaxed crystal is itself among the listed phases, one from Alexandria.", "No moments survive from a start with parallel spins."]}, "run_times": {"relaxation_and_ground_state": ["The learned potential PET-MAD, first guess at the structure, which DFT may not use (8 atoms): 11 s on 4 vCPUs (AMD EPYC).", "r²SCAN single point, 4 runs (8 atoms): from 8 s (216 k-points, light settings) to 12 s (576 k-points) on 4 vCPUs (AMD EPYC), summing to 40 s.", "r²SCAN relaxation (8 atoms, 294 k-points, 5 steps): 15 s on 4 vCPUs (AMD EPYC).", "r²SCAN relaxation (8 atoms, 576 k-points, 4 steps): 10 s on 16 vCPUs (AMD EPYC).", "r²SCAN single point with band energies (8 atoms, 294 k-points, bands at 160 k-points): 17 s on 4 vCPUs (AMD EPYC).", "Together these used 8.2 vCPU-minutes."]}}